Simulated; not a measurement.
{"formula": "Y2ScIn3", "space_group": "P4/mmm", "property": "optical response and colour of a metal", "method": {"name": "r²SCAN", "program": "dft", "known_error": "In our tests on 21 metals, its reflectance near 633 nm missed the measured one by 4 percentage points in the median, but by 19 to 28 in copper, TiN and AuAl₂, and in an earlier test by 38 in VN."}, "notes": ["The spectrum is that of independent particles, without local fields or spin–orbit coupling. The free electrons' damping isn't calculated, but taken as 0.1 eV. The transitions between bands are smeared by 0.1 eV, and their lifetimes, which would smooth peaks and dips, are left out.", "A reflectance is a flat surface's at normal incidence, and the colour is that of its mirror reflection in daylight. They and ε are means over polarisations. The film is free-standing and has that mean ε, and the sunlight is AM1.5G. The sphere is far smaller than the wavelength, and a value for a range is a mean over photon energy.", "The lowest plasmon is taken as the first energy at which ε₁ rises through zero with an ε₂ under 2, or under 5 if that zero is sharp. The strongest peak of energy loss can lie far higher. Over 8 eV ε₁ often grazes zero, so the plasmon can be many eV wide, and another zero could have counted. Its energy hasn't been tested against measurement."], "caution": "The crystal's structure or ground state is in some doubt; see the notes after the results.", "values": {"unscreened_plasma_energy_of_free_electrons_eV": 3.34, "least_unscreened_plasma_energy_over_polarisations_eV": 2.52, "polarisation_of_plasmon_and_onset": "across c", "lowest_plasmon_eV": 12.55, "interband_onset_eV": null, "reflectance_percent": {"450 nm": 58, "550 nm": 57, "633 nm": 59, "650 nm": 59}, "permittivity_at_633_nm": {"ε1": -3.5, "ε2": 23}, "interband_ε2": {"0.5 eV": 31, "0.75 eV": 38, "1 eV": 35, "1.25 eV": 39, "1.5 eV": 33, "2 eV": 22, "3 eV": 12, "5 eV": 7.2}, "plasmonic_quality_−ε1/ε2_at_633_nm": 0.15, "colour_CIELAB": {"L*": 80, "a*": 1, "b*": -1, "C*": 1}, "sunlight_absorbed_by_an_opaque_piece_percent": 41, "daylight_through_a_10_nm_film_percent": 21, "width_of_hyperbolic_range_eV": 0.0, "absorption_of_a_small_sphere_in_water_um2_per_um3": {"400 to 700 nm": 15, "700 to 1350 nm": 4.0}, "mean_interband_ε2_from_800_to_2500_nm": 35}, "structure": {"cell": {"a": 3.678, "c": 11.118}, "sites": [["Y", "2g", 0, 0, 0.3252], ["Sc", "1a", 0, 0, 0], ["In", "1d", 0.5, 0.5, 0.5], ["In", "2h", 0.5, 0.5, 0.1495]], "relaxed_in": "r²SCAN", "starting_structure": "a calculated one from the Alexandria database"}, "ground_state": {"method": "r²SCAN", "program": "dft", "energy_above_hull_meV_per_atom": 31, "magnetic_order": "none"}, "notes_on_the_results": {"notes": ["The free electrons' plasma energy is 3.34 eV (3.7 across c and 2.5 along c). The plasmon is given for light polarised across c, where the crystal conducts best. That polarisation's ε₁ first rises through zero at 0.56 eV, but with an ε₂ of 23 that is too damped to count as a plasmon. The lowest zero that is sharp, or has little loss, is the plasmon at 12.55 eV.", "Up to 8 eV, the mean ε₂ of the transitions between bands has local peaks of 39 at 1.2 eV and 7.9 at 5.5 eV. For light polarised across c, the ε₂ of the transitions between bands is already over 1 at 0.3 eV, the lowest energy that is looked at, so no onset is given. A clear window, in which it stays under 1 just above the plasmon, is looked for only where the plasmon lies under 5 eV.", "The absorption of a small sphere of it in water has no strong, clear peak between 0.5 and 5 eV, but rises to 70 μm² per μm³ by 5 eV. The sphere's plasmon needs ε₁ near −3.5 and a small ε₂.", "From 0.3 eV, the lowest energy that is looked at, to 0.55 eV, ε₁ is negative for one polarisation and positive for another, and that is the widest of several such stretches. But to count as hyperbolic it has to be larger in size than ε₂ in both, and no such range is 0.05 eV wide. Within that stretch it comes nearest at 0.34 eV, where ε is −66 + 42i across c and 32 + 69i along c.", "The remaining notes are on the crystal's structure and ground state.", "Started from a learned potential's guess instead, DFT relaxes the crystal into another form, with space group P4/mmm and 24.95 Å³ per atom, which is 10 meV per atom lower, and which the energy above the hull doesn't count."]}, "run_times": {"this_property": ["r²SCAN single point with independent-particle optics (6 atoms, 392 k-points, 97 bands, k·p interpolation between the k-points): 92 s on 4 vCPUs (AMD EPYC)."]}}